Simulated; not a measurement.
{"formula": "LuZrSb", "space_group": "I4/mmm", "property": "plasma frequency and Fermi velocity", "method": {"name": "r²SCAN", "program": "The DFT code and BoltzTraP2 26.3.1", "known_error": "In our tests on 28 metals, its plasma frequencies missed the measured ones by 13% in the median and were mostly too high, most of all in the magnets Fe and FeSn, at 1.7 and 2.6 times the measured."}, "notes": ["BoltzTraP2 interpolated the bands from 157 irreducible k-points. The sums over the Fermi surface are at 300 K, without spin–orbit coupling. The plasma frequency is Drude's, unscreened. All electrons are taken to have one mean free path λ, which isn't calculated. Correlations that make electrons heavier are left out.", "These are the figures of the magnetic order that is given, and can change much with that order.", "The remaining notes are on the crystal's structure and ground state.", "A real form can lie above another if it is made at high pressure or temperature. DFT can also misrank two forms, as r²SCAN puts rutile above anatase, and hcp Co above bcc."], "caution": "The crystal's structure or ground state is in some doubt; see the notes after the results.", "structure": {"cell": {"a": 4.239, "c": 16.272}, "sites": [["Lu", "4e", 0, 0, 0.1751], ["Zr", "4c", 0, 0.5, 0], ["Sb", "4e", 0, 0, 0.3636]], "relaxed_in": "r²SCAN", "starting_structure": "a calculated one from the Materials Project"}, "values": {"plasma_frequency_eV": 3.43, "rms_fermi_velocity_1e5_m_per_s": 3.47, "resistivity_times_mean_free_path_1e-16_ohm_m2": 15.8, "lowest_plasma_frequency_eV": 2.9, "highest_plasma_frequency_eV": 3.67, "resistivity_times_mean_free_path_along_best_axis_1e-16_ohm_m2": 13.8, "resistivity_times_mean_free_path_along_worst_axis_1e-16_ohm_m2": 21.9, "spin_polarisation_of_current_percent": 7}, "ground_state": {"method": "r²SCAN", "program": "dft", "energy_above_hull_meV_per_atom": 12, "magnetic_order": "ferromagnetic", "kind_of_order_is_decided_in_this_method": false}, "notes_on_the_results": {"notes": ["The plasma frequency is 3.67 eV in the ab plane and 2.90 along c, with a root mean square of 3.43.", "The resistivity times λ is 13.8 × 10⁻¹⁶ Ω m² in the ab plane and 21.9 along c, with a harmonic mean of 15.8.", "The mean plasma frequency is 2.51 eV for the majority spin and 2.33 eV for the minority spin, which add in squares. In these sums the two spins have 0.40 and 0.51 states per eV and atom, with root-mean-square velocities of 3.85 and 3.14 × 10⁵ m/s. With one relaxation time, the current's spin polarisation is 7%, in favour of the majority spin.", "The remaining notes are on the crystal's structure and ground state.", "The crystal lies 12 meV per atom above another structure of this formula, one from our own calculations in space group P4/nmm.", "DFT often gives a metal weak moments that the real one lacks, so this one's may not be real."]}, "run_times": {"this_property": ["r²SCAN single point with band energies (6 atoms, 576 k-points, bands at 60 k-points, spin-polarised): 36 s on 4 vCPUs (AMD EPYC).", "r²SCAN single point with band energies, 2 runs (6 atoms, 576 k-points, spin-polarised): 18 s (bands at 157 k-points) and 24 s (bands at 320 k-points) on 16 vCPUs (AMD EPYC).", "BoltzTraP2, band interpolation and Boltzmann transport, 2 runs (6 atoms): 5 s (9 bands, 60 irreducible k-points) and 5 s (10 bands, 157 irreducible k-points) on 4 vCPUs (Intel Xeon).", "Together these used 14 vCPU-minutes."]}}